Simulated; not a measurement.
{"formula": "SnSiSe3", "space_group": "P2_1/c", "property": "point defect", "of": {"defect": "interstitial Si"}, "method": {"name": "HSE06 supercell at one k-point, with the atoms held where r²SCAN+rVV10 left them after a search in PBEsol, and corrected for its size", "program": "VASP 6.6.1, with our DFT code for the band gap and the permittivities, and pydefect 0.10.1 for the correction"}, "notes": ["Charges from +4 to 0 were calculated, in a supercell of 60 atoms whose images lie 10.9 Å apart. There, at one mean-value k-point, away from Γ, VASP relaxed 18 defect structures with PBEsol, and then, with r²SCAN+rVV10, the best at each charge that the defect held. A relaxation stops, often at its first step in the second functional, once it is predicted to gain under 4 meV more in the first or 8 meV in the second, and that gain is counted. One that runs out of steps may have up to 50 meV left. The size correction (after Kumagai and Oba) uses a static permittivity of 9 to 29 by axis.", "Only its likeliest places were calculated, so a lower one may have been missed. Only the nearest neighbours are listed, so longer bonds may be left out.", "The remaining notes are on the crystal's structure and ground state.", "The gap in r²SCAN+rVV10 is typically 20 to 30% too narrow, by our tests."], "caution": "Some of these results are doubtful; see the notes after them.", "values": {"host_band_gap_eV": 2.21, "stable_charges": [2, 0], "further_charges_may_be_stable": true, "transition_levels": [{"charges": "+2/0", "above_valence_band_eV": 0.97, "below_conduction_band_eV": 1.24}]}, "structure": {"cell": {"a": 7.502, "b": 10.893, "c": 7.007, "beta": 105.83}, "sites": [["Sn", "4e", 0.1307, 0.0617, 0.2821], ["Si", "4e", 0.3125, 0.7151, 0.4887], ["Se", "4e", 0.0481, 0.6756, 0.9072], ["Se", "4e", 0.23, 0.5156, 0.4224], ["Se", "4e", 0.5102, 0.7237, 0.8065]], "relaxed_in": "r²SCAN+rVV10", "starting_structure": "a calculated one from the Alexandria database"}, "ground_state": {"method": "r²SCAN+rVV10", "program": "our DFT code", "energy_above_hull_meV_per_atom": 10, "magnetic_order": "none"}, "notes_on_the_results": {"notes": ["VASP then ran HSE06 on three of the defect's structures and on the perfect cell, with the atoms held. Those are the states that were stable in r²SCAN or might become so, and the hybrid hasn't tested any other charge. The valence-band top is the perfect cell's highest level, moved by r²SCAN's step from its k-point to the true top, and the gap of 2.2 eV is HSE06's by our DFT code. These values leave out spin–orbit coupling, which narrows the ground state's gap by 0.04 eV.", "As the Fermi level rises through the gap, the defect's charge goes from +2 to 0. (+2/0) lies 0.97 eV above the valence-band top and 1.24 eV below the conduction-band bottom. It takes more than one electron at once (negative U), and there the charge +1 lies 0.30 eV higher. No negative state was found to be stable in the gap.", "Counting from the valence-band top, the study from r²SCAN+rVV10's energies, in the same gap, has (+2/0) at 0.87 eV.", "At a charge of +2, it has 4 Se at 2.51 to 2.82 Å. At a charge of 0, it has 2 Se at 2.25 to 2.43 Å and 1 Si at 2.33 Å, and one Se atom has moved 1.0 Å away from it.", "No run was made at a negative charge, since the search stops where PBEsol shows no level of the defect's own for more electrons, so such a state isn't ruled out."], "on_the_method": {"known_error": "This sort of defect wasn't checked systematically, but donors' levels deeper than 0.1 eV were 0.3 eV from measured ones on average, and anion vacancies' 0.5 eV."}}, "run_times": {"this_property": ["Our DFT code, r²SCAN single point (20 atoms, 20 k-points): 14 s on 4 vCPUs (AMD EPYC).", "Our DFT code, r²SCAN single point (20 atoms, 90 k-points): 15 s on 16 vCPUs (AMD EPYC).", "Our DFT code, r²SCAN single point with band energies, 6 runs (20 atoms): from 10 s (20 k-points, bands at 15 k-points) to 21 s (20 k-points, bands at 62 k-points) on 16 vCPUs, summing to 86 s.", "Our DFT code, r²SCAN single point with band energies (20 atoms, 20 k-points, bands at 4 k-points): 18 s on 4 vCPUs (AMD EPYC).", "Our DFT code, HSE06 single point with band energies (20 atoms, 20 k-points, bands at 4 k-points): 3.2 min on 32 vCPUs (Intel Xeon).", "Our DFT code, r²SCAN DFPT Γ-point phonons, permittivity and Born charges with their ground state (20 atoms, 36 k-points, further k-points of its own for the field's response): 4.3 min on 16 vCPUs (Intel Xeon).", "pydefect, finite-size charge corrections, 17 runs: 2 to 3 s each on 4 vCPUs, summing to 36 s.", "Its runs, timed or not, include those on the perfect crystal, and the semilocal search for the defect's structures."]}}